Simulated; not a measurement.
{"material": "amorphous SiO₂/largely crystalline HfO₂ with an oxide layer of 75% Ba and 25% B", "family": "dipole layers between amorphous silica and largely crystalline hafnia", "design": {"dopant": "B", "codopant": "Ba", "share": 75}, "added_cations_1e14_per_cm2": {"B": 1.81, "Ba": 5.44}, "method": "Learned potentials made this structure. NEP89 quenched the two films, and PET-MAD relaxed them, and then, with every mass set to 25 u, melted the middle of the stack at 5000 K, held it at 3200 K for 4.5 ps, cooled it to 1400 K in 9 ps and then to 100 K, and relaxed it. r²SCAN at 500 eV (PAW, Γ point, dipole correction) then relaxed it for up to 12 steps, towards 0.12 eV/Å. Atoms tagged 0 stayed where the potentials put them, and those tagged 2 moved as one body. The undoped stacks' and crystalline oxides' values were calculated beforehand in the DFT code, with the same PAW files. A threshold shift is the vacuum step of a blank, which is the same stack with a layer of HfO₂, less this stack's.", "check_against_measurements": "This method missed its check: for six elements, differences between mean shifts were 0.32 V off, where 0.25 was allowed and predicting no change gives 0.44. That supports a large change's direction, and not its size. The other quantities are unchecked. No measured shift was compared for B. No measured shift was compared for Ba.", "limits": "There is no silicon channel, gate metal or fixed charge, and the layer was put at the interface by hand. The potentials have no explicit long-range electrostatics. PET-MAD's energies favour large dipoles more than r²SCAN's do, so it probably exaggerates differences between layers. The slab's free faces can set its gap. The melt's height is fixed by an assumed volume for each oxide, which the added thickness mostly repeats.", "note": "This is one small glass. Its step scatters from glass to glass by 0.6 to 1.2 V, depending on the layer, so only the mean of many is a prediction. A state's shares are as the DFT code divides it among the atoms, and another division would give other shares.", "zero_of_the_shifts": "The blank only adds HfO₂ to HfO₂, which should shift nothing, yet its vacuum step lies 0.26 ± 0.05 V from that of the stack with no layer, for an unknown cause. So the zero of these shifts is unsure by about that much, and those from the blank were mostly more negative than the measured ones.", "threshold_shift_of_all_cells_V": {"mean": -1.201, "standard_error": 0.093, "cells": 127, "mean_from_the_stack_with_no_layer": -0.94}, "r2SCAN": {"vacuum_step_hafnia_less_silica_eV": -1.031, "slab_gap_eV": 4.036, "highest_filled_state_shares": {"O": 0.93, "Si": 0.0, "Hf": 0.01, "Ba": 0.03, "B": 0.02}, "lowest_empty_state_shares": {"O": 0.41, "Si": 0.0, "Hf": 0.58, "Ba": 0.0, "B": 0.0}, "threshold_shift_V": 0.257, "largest_force_left_eV_per_angstrom": 0.076, "dopants": {"B": {"effective_coordination_number": 2.91, "oxygen_bond_angstrom": 1.379, "share_of_its_oxygens_on_Si": 0.17, "share_of_its_oxygens_on_Hf": 0.5}, "Ba": {"effective_coordination_number": 5.64, "oxygen_bond_angstrom": 2.726, "share_of_its_oxygens_on_Si": 0.43, "share_of_its_oxygens_on_Hf": 0.5}}, "Si_O_Si_bridges": 45, "oxygens_on_one_Si": 6, "O_O_bonds": 0}, "structure_from_the_learned_potentials": {"cell_angstrom": [10.5, 10.5, 30.0], "elements": "O O O O O O Si O O O O Si O Si O O O O O O Si Si O O O Si O O Si Si O O Si O O O Si Si O O O Si O Si O Si O O O O O Si Si Si O O Si Si O Si O Si O Si O O O Si O O O Si O O O Hf O O O Hf Hf Hf O O O Hf Hf O O O O O O O O O O O Hf O O Hf O Hf O Hf O O Hf Hf O O Hf O O Hf Hf Hf O O O O O Hf Hf Hf O O O O O O Hf O O O Hf Hf O O Hf Hf O O O Ba Ba O Ba O B Ba O O O O O Ba O B Ba", "tags": "10001101011011010100010001101011110100110100101110011000110110110010001012112222121121221212222111111221211221212112211222212111121221121112221211111111111111111", "positions_angstrom": [[10.036, 4.768, 12.813], [0.661, 9.747, 8.437], [6.392, 0.08, 6.172], [7.056, 6.276, 8.062], [0.103, 0.198, 10.79], [6.661, 4.416, 10.064], [3.548, 4.322, 8.684], [8.718, 5.491, 14.978], [1.014, 5.761, 5.814], [2.019, 8.716, 10.33], [5.706, 10.183, 15.151], [2.032, 4.522, 6.113], [6.408, 8.47, 13.379], [6.2, 9.626, 10.119], [0.21, 8.219, 6.319], [8.792, 1.98, 9.708], [8.786, 9.761, 7.162], [3.514, 5.363, 9.94], [6.623, 9.384, 8.586], [3.448, 2.837, 9.331], [7.683, 5.137, 8.993], [5.472, 8.595, 14.723], [4.848, 4.446, 7.715], [6.923, 8.059, 6.237], [3.56, 4.6, 5.461], [10.144, 6.55, 9.764], [4.792, 4.543, 12.033], [0.083, 6.417, 8.226], [3.416, 9.56, 10.402], [8.781, 2.547, 8.186], [7.376, 8.837, 11.036], [2.192, 4.478, 12.177], [2.95, 8.346, 12.907], [3.908, 8.392, 14.272], [0.452, 0.403, 6.059], [7.39, 4.582, 12.687], [10.4, 6.648, 6.615], [6.131, 1.59, 6.74], [0.646, 5.616, 10.597], [8.45, 7.002, 12.748], [1.228, 3.154, 5.664], [0.641, 4.411, 11.685], [7.602, 1.926, 7.299], [0.953, 1.858, 6.625], [10.086, 8.108, 10.27], [5.069, 4.354, 6.108], [8.678, 5.928, 10.008], [4.774, 8.779, 10.065], [8.953, 1.453, 12.322], [2.431, 1.623, 7.235], [10.278, 2.245, 7.679], [8.664, 5.452, 13.407], [9.772, 1.678, 10.982], [3.51, 1.493, 8.427], [5.62, 2.829, 5.788], [5.017, 1.381, 7.893], [7.084, 7.702, 12.139], [6.283, 4.988, 11.55], [8.871, 6.285, 6.129], [3.415, 5.378, 11.578], [0.332, 2.93, 11.078], [7.275, 6.494, 6.47], [6.165, 6.589, 11.462], [0.586, 9.359, 9.966], [2.263, 4.556, 7.725], [8.531, 4.134, 8.055], [5.968, 0.542, 10.774], [10.399, 9.663, 6.992], [6.222, 5.468, 5.715], [3.064, 0.186, 9.236], [1.466, 8.608, 13.428], [7.186, 9.444, 7.051], [0.406, 1.414, 20.923], [4.015, 10.238, 24.526], [0.259, 9.736, 17.377], [9.408, 7.814, 20.446], [9.252, 2.592, 22.525], [7.512, 7.798, 24.481], [7.517, 10.241, 24.529], [5.763, 3.839, 24.109], [5.614, 2.902, 20.321], [7.514, 1.181, 23.004], [5.773, 1.535, 18.921], [7.638, 1.418, 20.85], [4.013, 2.546, 24.476], [0.427, 0.054, 19.109], [4.018, 6.426, 23.003], [9.265, 0.062, 22.715], [1.656, 4.346, 17.642], [4.012, 4.989, 24.534], [2.386, 9.989, 19.655], [2.258, 2.585, 22.524], [0.518, 4.985, 24.539], [9.26, 7.839, 22.523], [5.767, 0.063, 22.712], [7.557, 6.729, 20.862], [0.649, 3.938, 20.456], [5.867, 7.593, 15.871], [2.235, 2.674, 20.454], [8.688, 9.267, 19.293], [1.591, 1.984, 15.72], [5.767, 9.091, 24.101], [5.76, 2.589, 22.521], [2.707, 2.603, 17.121], [7.513, 4.99, 24.538], [9.298, 2.739, 20.382], [6.385, 6.799, 18.637], [0.508, 2.543, 24.479], [9.262, 3.84, 24.113], [5.677, 7.756, 20.269], [5.766, 5.31, 22.719], [4.004, 1.344, 20.828], [7.514, 6.429, 23.009], [4.129, 8.43, 19.028], [0.45, 9.043, 20.516], [2.268, 9.088, 24.102], [0.518, 6.423, 23.006], [7.486, 0.356, 19.05], [6.151, 4.099, 18.402], [2.274, 7.835, 22.517], [7.507, 2.547, 24.482], [4.022, 7.796, 24.474], [9.266, 5.313, 22.727], [2.305, 7.989, 20.241], [4.014, 1.177, 23.001], [0.566, 5.337, 18.997], [0.543, 6.55, 20.856], [1.85, 6.893, 18.664], [3.839, 3.784, 20.005], [0.523, 7.794, 24.473], [6.057, 9.687, 19.988], [2.266, 5.307, 22.716], [9.265, 9.092, 24.107], [4.521, 3.527, 16.749], [9.257, 4.1, 18.714], [0.516, 10.234, 24.532], [7.635, 5.29, 19.21], [4.246, 0.022, 19.12], [3.99, 6.802, 20.906], [2.263, 0.059, 22.713], [0.514, 1.175, 23.006], [2.264, 3.839, 24.109], [3.675, 0.752, 17.386], [5.767, 7.838, 22.517], [7.121, 10.332, 17.104], [4.14, 6.136, 17.442], [9.619, 9.586, 13.125], [3.479, 9.685, 12.051], [9.405, 2.872, 16.189], [6.866, 2.98, 16.381], [5.871, 3.444, 17.111], [2.125, 9.974, 15.783], [9.264, 1.421, 18.798], [3.3, 6.891, 12.184], [9.337, 6.573, 18.783], [8.013, 0.264, 14.928], [1.674, 1.82, 18.733], [8.356, 7.926, 16.758], [7.448, 3.955, 20.66], [6.973, 0.006, 15.753], [6.439, 1.585, 12.985]]}, "structure_after_r2SCAN": {"cell_angstrom": [10.5, 10.5, 30.0], "elements": "O O O O O O Si O O O O Si O Si O O O O O O Si Si O O O Si O O Si Si O O Si O O O Si Si O O O Si O Si O Si O O O O O Si Si Si O O Si Si O Si O Si O Si O O O Si O O O Si O O O Hf O O O Hf Hf Hf O O O Hf Hf O O O O O O O O O O O Hf O O Hf O Hf O Hf O O Hf Hf O O Hf O O Hf Hf Hf O O O O O Hf Hf Hf O O O O O O Hf O O O Hf Hf O O Hf Hf O O O Ba Ba O Ba O B Ba O O O O O Ba O B Ba", "tags": "10001101011011010100010001101011110100110100101110011000110110110010001012112222121121221212222111111221211221212112211222212111121221121112221211111111111111111", "positions_angstrom": [[10.028, 4.701, 12.796], [0.661, 9.747, 8.437], [6.392, 0.08, 6.172], [7.056, 6.276, 8.062], [0.081, 0.164, 10.78], [6.644, 4.336, 9.98], [3.548, 4.322, 8.684], [8.546, 5.282, 14.904], [1.014, 5.761, 5.814], [2.007, 8.662, 10.254], [5.626, 9.938, 15.0], [2.032, 4.522, 6.113], [6.292, 8.1, 13.412], [6.158, 9.561, 10.122], [0.21, 8.219, 6.319], [8.776, 1.943, 9.691], [8.786, 9.761, 7.162], [3.512, 5.358, 9.919], [6.623, 9.384, 8.586], [3.448, 2.837, 9.331], [7.683, 5.137, 8.993], [5.286, 8.357, 14.678], [4.848, 4.446, 7.715], [6.923, 8.059, 6.237], [3.56, 4.6, 5.461], [10.144, 6.521, 9.768], [4.764, 4.456, 11.992], [0.083, 6.417, 8.226], [3.402, 9.516, 10.348], [8.781, 2.547, 8.186], [7.297, 8.769, 11.092], [2.179, 4.393, 12.147], [2.856, 8.258, 12.786], [3.749, 8.279, 14.168], [0.452, 0.403, 6.059], [7.362, 4.445, 12.579], [10.4, 6.648, 6.615], [6.131, 1.59, 6.74], [0.638, 5.568, 10.586], [8.417, 6.865, 12.702], [1.228, 3.154, 5.664], [0.623, 4.348, 11.661], [7.602, 1.926, 7.299], [0.953, 1.858, 6.625], [10.069, 8.078, 10.268], [5.069, 4.354, 6.108], [8.675, 5.903, 10.014], [4.742, 8.7, 10.011], [8.9, 1.403, 12.31], [2.431, 1.623, 7.235], [10.278, 2.245, 7.679], [8.605, 5.304, 13.334], [9.732, 1.634, 10.981], [3.51, 1.493, 8.427], [5.62, 2.829, 5.788], [5.017, 1.381, 7.893], [7.034, 7.55, 12.112], [6.247, 4.876, 11.468], [8.871, 6.285, 6.129], [3.396, 5.302, 11.545], [0.305, 2.875, 11.059], [7.275, 6.494, 6.47], [6.161, 6.471, 11.331], [0.57, 9.331, 9.957], [2.263, 4.556, 7.725], [8.531, 4.134, 8.055], [5.878, 0.459, 10.783], [10.399, 9.663, 6.992], [6.222, 5.468, 5.715], [3.064, 0.186, 9.236], [1.349, 8.401, 13.273], [7.186, 9.444, 7.051], [0.065, 0.696, 20.69], [3.661, 9.503, 24.287], [-0.238, 9.035, 17.207], [9.066, 7.063, 20.218], [8.897, 1.856, 22.285], [7.157, 7.063, 24.241], [7.163, 9.505, 24.29], [5.408, 3.104, 23.869], [5.285, 2.155, 20.112], [7.16, 0.445, 22.764], [5.437, 0.826, 18.691], [7.261, 0.737, 20.637], [3.658, 1.81, 24.236], [0.029, -0.688, 18.958], [3.663, 5.69, 22.764], [8.91, -0.674, 22.476], [1.276, 3.553, 17.394], [3.658, 4.253, 24.295], [1.999, 9.209, 19.298], [1.903, 1.85, 22.284], [0.163, 4.25, 24.299], [8.905, 7.104, 22.284], [5.412, -0.673, 22.472], [7.206, 5.999, 20.614], [0.321, 3.21, 20.188], [5.509, 7.327, 15.848], [1.905, 1.956, 20.208], [8.378, 8.614, 19.201], [1.216, 1.11, 15.52], [5.413, 8.355, 23.862], [5.406, 1.853, 22.281], [2.358, 1.824, 16.849], [7.158, 4.255, 24.299], [8.962, 2.064, 20.162], [6.003, 6.082, 18.405], [0.153, 1.808, 24.24], [8.907, 3.105, 23.874], [5.323, 7.019, 20.04], [5.412, 4.574, 22.48], [3.639, 0.59, 20.59], [7.16, 5.693, 22.769], [3.774, 7.696, 18.81], [0.13, 8.281, 20.329], [1.914, 8.352, 23.862], [0.164, 5.687, 22.767], [7.154, -0.338, 18.878], [5.887, 3.399, 17.965], [1.919, 7.099, 22.277], [7.153, 1.812, 24.242], [3.667, 7.061, 24.235], [8.911, 4.578, 22.487], [1.956, 7.231, 19.984], [3.66, 0.441, 22.762], [0.216, 4.612, 18.726], [0.204, 5.794, 20.592], [1.504, 6.17, 18.371], [3.528, 3.049, 19.77], [0.168, 7.058, 24.234], [5.708, 8.95, 19.716], [1.912, 4.572, 22.477], [8.911, 8.356, 23.867], [4.142, 2.816, 16.449], [8.924, 3.399, 18.486], [0.161, 9.499, 24.293], [7.27, 4.582, 18.907], [3.895, -0.702, 18.904], [3.636, 6.054, 20.663], [1.908, -0.676, 22.473], [0.159, 0.44, 22.766], [1.909, 3.104, 23.87], [3.391, 0.023, 17.154], [5.413, 7.102, 22.277], [7.059, 9.857, 16.896], [3.842, 5.438, 17.153], [9.572, 9.526, 13.065], [3.411, 9.615, 11.993], [9.166, 2.096, 16.093], [6.458, 2.347, 15.858], [5.523, 2.767, 16.704], [1.815, 9.006, 15.89], [8.93, 0.755, 18.621], [3.278, 6.812, 12.107], [8.98, 5.872, 18.525], [7.915, 0.053, 14.789], [1.373, 1.062, 18.506], [8.1, 7.352, 16.535], [7.069, 3.252, 20.367], [6.884, -0.3, 15.588], [6.305, 1.519, 13.061]]}, "run_times": ["melt and quench of 2 cells with the learned potential PET-MAD, 64 runs (161 atoms): 2,412 to 5,776 s each on 4 vCPUs (AMD EPYC, Intel Xeon).", "r²SCAN relaxation, 127 runs (161 atoms): 145 to 1,361 s each on 16 vCPUs (AMD EPYC, Intel Xeon).", "HSE06 single point, 4 runs (161 atoms): 415 to 1,049 s each on 16 vCPUs (AMD EPYC, Intel Xeon)."]}